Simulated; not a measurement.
{"series": "The ions of Nb(O)Hₙ, in the gas", "what_changes": "the number of H ligands, n", "about": "These values are gathered from the members' own records, and the series may have further members that aren't given here. A pair of members is compared in the methods that have both. The methods disagree on it if two put it in opposite orders, each by more than any stated margin, and it's otherwise too close to tell if one is within that margin. Signs are counted likewise. A percentage is null where the mean size is within the margin. Agreement between methods doesn't show that they're right.", "quantities": [{"quantity": "the vertical ionisation energy, in eV", "methods_and_checks": ["Single points in PySCF, in a triple-zeta basis with diffuse functions (quadruple zeta for CCSD(T)), on ωB97X-D3(BJ) structures, with a shared spin–orbit shift and, unless the value is vertical, zero-point energy. A member may never have been made. The check that follows covers only the members that are marked as within it. On 24 measured vertical ionisation energies of transition metals' compounds (d⁰ and d¹⁰ halides and oxides, metallocenes and two carbonyls), ωB97M-V is off by a mean of 0.22 eV (2.3%), which passes the limit of 5% that was set beforehand, as do its trends."], "members": [{"member": "NbO", "ωB97M-V": 7.02, "PBE0-D3(BJ)": 7.31, "r²SCAN-D4": 7.48, "B2GP-PLYP-D3(BJ)": 7.1, "CCSD(T)": 7.18}, {"member": "Nb(O)H", "ωB97M-V": 7.62, "PBE0-D3(BJ)": 7.75, "r²SCAN-D4": 7.74, "B2GP-PLYP-D3(BJ)": 7.55, "CCSD(T)": 7.59}, {"member": "Nb(O)H2", "ωB97M-V": 8.41, "PBE0-D3(BJ)": 8.44, "r²SCAN-D4": 8.41, "B2GP-PLYP-D3(BJ)": 8.26, "CCSD(T)": 8.28}, {"member": "Nb(O)H3", "ωB97M-V": 11.73, "PBE0-D3(BJ)": 11.45, "r²SCAN-D4": 11.3, "B2GP-PLYP-D3(BJ)": 11.48, "CCSD(T)": 11.53}], "agreement": {"margin": 0.05, "all methods": {"on_each_member's_sign": {"agree": 4, "disagree": 0}, "on_each_pair's_order": {"agree": 6, "disagree": 0}}, "PBE0-D3(BJ) against ωB97M-V": {"on_each_member's_sign": {"agree": 4, "disagree": 0}, "on_each_pair's_order": {"agree": 6, "disagree": 0}, "mean_difference": 0.0425, "mean_absolute_difference_as_percent_of_the_mean_size": 2.1, "mean_absolute_difference_in_changes_between_members_as_percent_of_their_mean_size": 12.1}, "r²SCAN-D4 against ωB97M-V": {"on_each_member's_sign": {"agree": 4, "disagree": 0}, "on_each_pair's_order": {"agree": 6, "disagree": 0}, "mean_difference": 0.0375, "mean_absolute_difference_as_percent_of_the_mean_size": 2.9, "mean_absolute_difference_in_changes_between_members_as_percent_of_their_mean_size": 18.7}, "B2GP-PLYP-D3(BJ) against ωB97M-V": {"on_each_member's_sign": {"agree": 4, "disagree": 0}, "on_each_pair's_order": {"agree": 6, "disagree": 0}, "mean_difference": -0.0975, "mean_absolute_difference_as_percent_of_the_mean_size": 1.6, "mean_absolute_difference_in_changes_between_members_as_percent_of_their_mean_size": 7.2}, "CCSD(T) against ωB97M-V": {"on_each_member's_sign": {"agree": 4, "disagree": 0}, "on_each_pair's_order": {"agree": 6, "disagree": 0}, "mean_difference": -0.05, "mean_absolute_difference_as_percent_of_the_mean_size": 1.5, "mean_absolute_difference_in_changes_between_members_as_percent_of_their_mean_size": 7.9}}}, {"quantity": "the adiabatic ionisation energy, in eV", "methods_and_checks": ["Single points in PySCF, in a triple-zeta basis with diffuse functions (quadruple zeta for CCSD(T)), on ωB97X-D3(BJ) structures, with a shared spin–orbit shift and, unless the value is vertical, zero-point energy. A member may never have been made. Each ion has the lowest form that any start reached. Other isomers weren't searched for, and may lie lower. The check that follows covers only the members that are marked as within it. On 23 measured adiabatic ionisation energies of transition metals' compounds (small oxides, carbonyls, Cp compounds and three monofluorides), ωB97M-V is off by a mean of 0.22 eV (2.9%), which passes the limit of 5% that was set beforehand, as do its trends."], "members": [{"member": "NbO", "note": "It's within the check.", "ωB97M-V": 6.98, "PBE0-D3(BJ)": 7.26, "r²SCAN-D4": 7.47, "B2GP-PLYP-D3(BJ)": 7.11, "CCSD(T)": 7.18}, {"member": "Nb(O)H", "ωB97M-V": 7.54, "PBE0-D3(BJ)": 7.66, "r²SCAN-D4": 7.69, "B2GP-PLYP-D3(BJ)": 7.52, "CCSD(T)": 7.56}, {"member": "Nb(O)H2", "note": "Nb(O)H2⁺ has 1 new H–H contact at a bonding distance (0.78 Å). So this value isn't comparable with an intact ion's. The singlet of Nb(O)H2⁺ lies too close to its triplet to be sure of its spin.", "ωB97M-V": 7.85, "PBE0-D3(BJ)": 7.86, "r²SCAN-D4": 8.01, "B2GP-PLYP-D3(BJ)": 7.81, "CCSD(T)": 7.9}, {"member": "Nb(O)H3", "note": "Nb(O)H3⁺ has 1 new H–H contact at a bonding distance (0.79 Å). So this value isn't comparable with an intact ion's.", "ωB97M-V": 8.32, "PBE0-D3(BJ)": 8.26, "r²SCAN-D4": 8.33, "B2GP-PLYP-D3(BJ)": 8.25, "CCSD(T)": 8.32}], "agreement": {"margin": 0.05, "all methods": {"on_each_member's_sign": {"agree": 4, "disagree": 0}, "on_each_pair's_order": {"agree": 6, "disagree": 0}}, "PBE0-D3(BJ) against ωB97M-V": {"on_each_member's_sign": {"agree": 4, "disagree": 0}, "on_each_pair's_order": {"agree": 6, "disagree": 0}, "mean_difference": 0.0875, "mean_absolute_difference_as_percent_of_the_mean_size": 1.5, "mean_absolute_difference_in_changes_between_members_as_percent_of_their_mean_size": 26.1}, "r²SCAN-D4 against ωB97M-V": {"on_each_member's_sign": {"agree": 4, "disagree": 0}, "on_each_pair's_order": {"agree": 6, "disagree": 0}, "mean_difference": 0.202, "mean_absolute_difference_as_percent_of_the_mean_size": 2.6, "mean_absolute_difference_in_changes_between_members_as_percent_of_their_mean_size": 33.5}, "B2GP-PLYP-D3(BJ) against ωB97M-V": {"on_each_member's_sign": {"agree": 4, "disagree": 0}, "on_each_pair's_order": {"agree": 6, "disagree": 0}, "mean_difference": 0.0, "mean_absolute_difference_as_percent_of_the_mean_size": 0.8, "mean_absolute_difference_in_changes_between_members_as_percent_of_their_mean_size": 14.3}, "CCSD(T) against ωB97M-V": {"on_each_member's_sign": {"agree": 4, "disagree": 0}, "on_each_pair's_order": {"agree": 6, "disagree": 0}, "mean_difference": 0.0675, "mean_absolute_difference_as_percent_of_the_mean_size": 0.9, "mean_absolute_difference_in_changes_between_members_as_percent_of_their_mean_size": 14.5}}}, {"quantity": "the adiabatic electron affinity, in eV", "methods_and_checks": ["Single points in PySCF, in a triple-zeta basis with diffuse functions (quadruple zeta for CCSD(T)), on ωB97X-D3(BJ) structures, with a shared spin–orbit shift and, unless the value is vertical, zero-point energy. A member may never have been made. Each ion has the lowest form that any start reached. Other isomers weren't searched for, and may lie lower. The check that follows covers only the members that are marked as within it. On 36 measured adiabatic electron affinities of transition metals' compounds (mostly oxides and carbonyls, with only two halides), ωB97M-V is off by a mean of 0.20 eV (9.8%), which passes the limit of 12% that was set beforehand, as do its trends."], "members": [{"member": "NbO", "note": "It's within the check. In the reference determinant of B2GP-PLYP-D3(BJ), NbO⁻ is a mixture of spins (⟨S²⟩ is 2.24, against 2.00 for a pure triplet), which makes B2GP-PLYP-D3(BJ) less sure.", "ωB97M-V": 1.16, "PBE0-D3(BJ)": 0.93, "r²SCAN-D4": 0.87, "B2GP-PLYP-D3(BJ)": 1.02, "CCSD(T)": 1.26}, {"member": "Nb(O)H", "note": "The doublet of Nb(O)H⁻ lies too close to its quartet to be sure of its spin.", "ωB97M-V": 1.08, "PBE0-D3(BJ)": 1.09, "r²SCAN-D4": 1.09, "B2GP-PLYP-D3(BJ)": 0.97, "CCSD(T)": 1.1}, {"member": "Nb(O)H2", "ωB97M-V": 1.53, "PBE0-D3(BJ)": 1.5, "r²SCAN-D4": 1.45, "B2GP-PLYP-D3(BJ)": 1.38, "CCSD(T)": 1.49}, {"member": "Nb(O)H3", "ωB97M-V": 1.62, "PBE0-D3(BJ)": 1.54, "r²SCAN-D4": 1.49, "B2GP-PLYP-D3(BJ)": 1.43, "CCSD(T)": 1.54}], "agreement": {"margin": 0.05, "all methods": {"on_each_member's_sign": {"agree": 4, "disagree": 0}, "on_each_pair's_order": {"agree": 4, "disagree": 1, "too_close_to_tell": 1}}, "PBE0-D3(BJ) against ωB97M-V": {"on_each_member's_sign": {"agree": 4, "disagree": 0}, "on_each_pair's_order": {"agree": 4, "disagree": 1, "too_close_to_tell": 1}, "mean_difference": -0.0825, "mean_absolute_difference_as_percent_of_the_mean_size": 6.5, "mean_absolute_difference_in_changes_between_members_as_percent_of_their_mean_size": 38.7}, "r²SCAN-D4 against ωB97M-V": {"on_each_member's_sign": {"agree": 4, "disagree": 0}, "on_each_pair's_order": {"agree": 4, "disagree": 1, "too_close_to_tell": 1}, "mean_difference": -0.123, "mean_absolute_difference_as_percent_of_the_mean_size": 9.5, "mean_absolute_difference_in_changes_between_members_as_percent_of_their_mean_size": 47.7}, "B2GP-PLYP-D3(BJ) against ωB97M-V": {"on_each_member's_sign": {"agree": 4, "disagree": 0}, "on_each_pair's_order": {"agree": 4, "disagree": 0, "too_close_to_tell": 2}, "mean_difference": -0.148, "mean_absolute_difference_as_percent_of_the_mean_size": 10.9, "mean_absolute_difference_in_changes_between_members_as_percent_of_their_mean_size": 12.6}, "CCSD(T) against ωB97M-V": {"on_each_member's_sign": {"agree": 4, "disagree": 0}, "on_each_pair's_order": {"agree": 5, "disagree": 0, "too_close_to_tell": 1}, "mean_difference": 0.0, "mean_absolute_difference_as_percent_of_the_mean_size": 4.5, "mean_absolute_difference_in_changes_between_members_as_percent_of_their_mean_size": 30.2}}}, {"quantity": "the peak of the total cross section for ionisation by electrons, in Å²", "methods_and_checks": ["The binary-encounter-Bethe (BEB) model, on PySCF's Hartree–Fock orbitals with its threshold moved to DFT's ionisation energy, or on G₀W₀'s levels from ωB97X-D3(BJ). Both have core potentials beyond Ne. On 1 measured peak cross section of a transition metal's compound, BEB on Hartree–Fock's levels is off by 0.30 Å² (2.0%), but that is too few to judge."], "members": [{"member": "NbO", "BEB on Hartree–Fock's levels": 6.87, "BEB on G₀W₀'s levels": 7.9}, {"member": "Nb(O)H", "BEB on Hartree–Fock's levels": 6.95, "BEB on G₀W₀'s levels": 8.01}, {"member": "Nb(O)H2", "BEB on Hartree–Fock's levels": 6.97, "BEB on G₀W₀'s levels": 7.81}, {"member": "Nb(O)H3", "BEB on Hartree–Fock's levels": 6.98, "BEB on G₀W₀'s levels": 7.62}], "agreement": {"BEB on G₀W₀'s levels against BEB on Hartree–Fock's levels": {"on_each_member's_sign": {"agree": 4, "disagree": 0}, "on_each_pair's_order": {"agree": 1, "disagree": 5}, "mean_difference": 0.892, "mean_absolute_difference_as_percent_of_the_mean_size": 12.9, "mean_absolute_difference_in_changes_between_members_as_percent_of_their_mean_size": 414.3}}}, {"quantity": "the mean static electronic polarisability, in Å³", "methods_and_checks": ["ωB97M-V without its VV10 term, in PySCF, with all electrons in x2c-TZVPPall and diffuse functions. The polarisability is the electronic part alone, from the dipole in small static fields. The check that follows covers only the members that are marked as within it. On 16 measured polarisabilities (of hydrides, halides, three metallocenes and OsO4), ωB97M-V is off by a mean of 0.31 Å³ (3.6%), which passes the limit of 6% that was set beforehand, as do its trends."], "members": [{"member": "NbO", "ωB97M-V": 15.2}, {"member": "Nb(O)H", "ωB97M-V": 10.4}, {"member": "Nb(O)H2", "ωB97M-V": 7.95}, {"member": "Nb(O)H3", "ωB97M-V": 7.22}]}]}